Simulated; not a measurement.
{"formula": "CaSbO2Cl", "space_group": "Cmcm", "property": "relaxed structure and formation energy", "method": {"name": "r²SCAN", "program": "dft", "known_error": "On oxides and halides in our tests, it missed measured formation enthalpies by 0.07 eV per atom and volumes by 1% on average. Its competing phases and elements may have used any of our builds. Put on one zero, their energies agreed within 0.13 meV per atom in nine of ten, but about one magnetic run in fifty ended in another state."}, "notes": ["A learned potential took the relaxation's first steps, and DFT finished it. No distortion of lower symmetry was looked for, except any that an order of spins or orbitals brings, so the crystal may be unstable against one.", "The values with spin–orbit coupling rest on a further run, with no atom moved. All the others leave it out.", "The hull is built from a list of measured and predicted phases of these elements, in the same method. Most of those were relaxed by a learned potential and then loosely by DFT, which in a few left the potential's cell as it was.", "The formation energy is relative to fcc Ca, rhombohedral Sb, O₂ molecules and Cl₂ molecules.", "The gap in r²SCAN is typically 20 to 30% too narrow, by our tests."], "structure": {"cell": {"a": 5.518, "b": 11.613, "c": 5.377}, "sites": [["Ca", "4c", 0, 0.1104, 0.25], ["Sb", "4c", 0, 0.4182, 0.25], ["O", "8e", 0.2683, 0, 0], ["Cl", "4c", 0, 0.758, 0.25]], "relaxed_in": "r²SCAN", "before_relaxation": {"source": "a calculated one from the Open Quantum Materials Database", "space_group": "Cmcm", "cell": {"a": 5.504, "b": 11.581, "c": 5.393}, "sites": [["Ca", "4c", 0, 0.1104, 0.25], ["Sb", "4c", 0, 0.416, 0.25], ["O", "8e", 0.2657, 0, 0], ["Cl", "4c", 0, 0.7573, 0.25]]}}, "values": {"formation_energy_eV_per_atom": -2.276, "energy_above_hull_meV_per_atom": 11, "cohesive_energy_eV_per_atom": 4.6, "band_gap_eV": 3.8, "gap_is_direct": false, "least_direct_gap_eV": 3.91, "density_g_per_cm3": 4.42, "volume_Å3_per_atom": 17.23, "magnetic_order": "none", "formation_energy_with_spin_orbit_eV_per_atom": -2.268, "band_gap_with_spin_orbit_eV": 3.77, "least_direct_gap_with_spin_orbit_eV": 3.87, "dimensions_of_bonding": 3, "is_polar": false, "nearest_neighbours_Å": {"Sb–O": 2.08, "Ca–O": 2.38, "Ca–Cl": 3.09}, "neighbours": {"Ca": "4 O at 2.38 Å and 4 Cl (2 at 3.09 and 2 at 3.25 Å)", "Sb": "4 O at 2.08 Å [SbO₄, all to one side, with angles of 76, 80 and 126°]", "O": "2 Sb at 2.08 Å (104° apart) and 2 Ca at 2.38 Å", "Cl": "4 Ca (2 at 3.09 and 2 at 3.25 Å)"}, "shortest_distances_of_other_pairs_Å": {"Sb–Sb": 3.29, "Ca–Sb": 3.55, "Ca–Ca": 3.72}, "lowest_mixture_of_other_formulas": [{"formula": "Ca2Sb2O7", "space_group": "Imma", "share_of_atoms": 0.55, "formation_energy_eV_per_atom": -2.36, "structure_is_from": "the Materials Project"}, {"formula": "CaCl2", "space_group": "Pbcn", "share_of_atoms": 0.275, "formation_energy_eV_per_atom": -2.74, "structure_is_from": "the Materials Project"}, {"formula": "CaSb4O6Cl2", "space_group": "P2_12_12_1", "share_of_atoms": 0.108, "formation_energy_eV_per_atom": -1.733, "structure_is_by_analogy": true}, {"formula": "Sb", "share_of_atoms": 0.067}], "energy_above_that_mixture_meV_per_atom": -37}, "notes_on_the_results": {"notes": ["Through its 4 O and 4 Cl, Ca shares edges with 6 Ca and 2 Sb, and corners with 4 Ca and 4 Sb. Through its 4 O, Sb shares edges with 2 Ca and 2 Sb, and corners with 4 Ca.", "The crystal lies 11 meV per atom above another structure of this formula, one from OQMD in space group P2_1/m. That structure has a formation energy of −2.287 eV per atom and 19.1 Å³ per atom, and is listed with 10 atoms in its primitive cell. On its own mesh of k-points, that structure's gap is 3.8 eV in r²SCAN.", "No moments survive from a start with parallel spins.", "The band gap is indirect, from a point near k = (0.51, 0, 0.12) to a point near k = (0.33, 0, 0). At their nearest, the two edges' k-points lie 0.24 Å⁻¹ apart. The least direct gap lies at the zone-boundary point k = (0.5, 0.5, 0). Here k is in the reciprocal axes of the conventional cell."]}, "run_times": {"relaxation_and_ground_state": ["The learned potential PET-MAD, first guess at the structure, which DFT may not use (10 atoms): 13 s on 4 vCPUs (AMD EPYC).", "r²SCAN single point, 3 runs (10 atoms): from 7 s (36 k-points) to 14 s (240 k-points) on 4 vCPUs (Intel Xeon), summing to 33 s.", "r²SCAN relaxation (10 atoms, 48 k-points, 7 steps): 19 s on 4 vCPUs (Intel Xeon).", "r²SCAN single point with band energies, 3 runs (10 atoms, 48 k-points): from 10 s (bands at 10 k-points) to 15 s (bands at 86 k-points) on 4 vCPUs (Intel Xeon), summing to 36 s.", "r²SCAN+SOC single point with band energies (10 atoms, 36 k-points, bands at 12 k-points): 21 s on 4 vCPUs (Intel Xeon).", "Together these used 8.1 vCPU-minutes."]}}